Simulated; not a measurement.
{"formula": "Rh5Ir4Pt", "space_group": "P4/mmm", "property": "Mössbauer parameters", "of": {"nucleus": "193Ir"}, "method": {"name": "r²SCAN", "program": "dft", "known_error": "These runs use's own PAW data, which differ from the ground state's."}, "notes": ["Spin–orbit coupling is left out, which can move the gradients at and beside Ir and Pt. In our tests it moved some heavy elements' by next to nothing, and Bi's in Bi₂Se₃ by over half."], "values": {"sites": {"Ir1": {"isomer_shift_mm_per_s": 0.44, "quadrupole_splitting_mm_per_s": 0.32, "Vzz_1e21_V_per_m2": 2.05, "asymmetry": 0, "Vzz_axis": "along c"}, "Ir2": {"isomer_shift_mm_per_s": 0.53, "quadrupole_splitting_mm_per_s": -0.01, "Vzz_1e21_V_per_m2": -0.076, "asymmetry": 0, "Vzz_axis": "along c"}}, "mean_isomer_shift_mm_per_s": 0.49}, "structure": {"cell": {"a": 2.704, "c": 19.224}, "sites": [["Rh", "1a", 0, 0, 0], ["Rh", "2g", 0, 0, 0.1989], ["Rh", "2g", 0, 0, 0.3954], ["Ir", "2h", 0.5, 0.5, 0.0992], ["Ir", "2h", 0.5, 0.5, 0.2989], ["Pt", "1d", 0.5, 0.5, 0.5]], "relaxed_in": "r²SCAN", "starting_structure": "a calculated one from the Alexandria database"}, "ground_state": {"method": "r²SCAN", "program": "dft", "energy_above_hull_meV_per_atom": 9, "magnetic_order": "none"}, "notes_on_the_results": {"notes": ["The parameters are for atoms at rest. Velocities are for the γ ray of 73 keV. The splitting has the sign of eQVzz, for the ground level's tabulated quadrupole moment Q of +751 mb (Stone, IAEA, INDC(NDS)-0833, 2021). A site's number counts its element's sites in the structure's order.", "By Löwdin's projections in the DFT code, Ir1's d orbitals hold 7.85 electrons, and dxy + dx²−y² − (dxz + dyz)/2 − dz² is −0.03, with z along the axis of Vzz; Ir2's d orbitals hold 7.82 electrons, and dxy + dx²−y² − (dxz + dyz)/2 − dz² is −0.03, with z along the axis of Vzz. These counts move charge from anions to cations, so they compare only between sites with like neighbours, and to about 0.03 electron. A positive imbalance makes Vzz more positive, but uneven p orbitals, which aren't counted, often outweigh it.", "The isomer shift is against Ir metal, from the density at the nucleus by a straight line that is fitted to the measured shifts of 7 sites. So few sites make the known error itself unsure, and five of them are complex ions, which we calculated in salts of our own choice."]}, "run_times": {"this_property": ["r²SCAN single point with electric field gradients (10 atoms, 2,646 k-points): 38 s on 4 vCPUs (Intel Xeon).", "r²SCAN single point with electric field gradients on a coarser k-mesh as a check (10 atoms, 1,296 k-points): 64 s on 4 vCPUs (Intel Xeon).", "r²SCAN single point (10 atoms, 676 k-points): 28 s on 4 vCPUs (AMD EPYC).", "Together these used 8.7 vCPU-minutes."]}}